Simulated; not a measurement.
{"film": "amorphous TiO₂", "guest": "Mg", "method": "Plane-wave PAW DFT in our DFT code, at Γ, in fixed periodic cells with one added atom of the guest. Many starts were proposed by a learned potential, and r²SCAN found every structure here, with a cutoff of 330 eV, coarse grids and a held total spin. Energies are single points at those structures, with a free spin and the program's search for lower electronic states, in r²SCAN, r²SCAN+rVV10 and PBEsol at 570 eV, and in HSE06 and DD-PBE0 at 510 eV. (The cutoffs are smooth, and the program's warnings quote their upper ends, 10% higher.) Another method may prefer another site, spin or path than r²SCAN's. DD-PBE0 is PBE0 with 1/ε∞ of exact exchange, here 0.18. A full shell with a wide gap was tested for a magnetic state only in r²SCAN. There is no spin–orbit coupling, and no thermal or zero-point term. A cell's highest filled and lowest empty Kohn–Sham levels are given where they lie at the guest, shifted for its images, which can put them outside the gap.", "cells": "The film is modelled by 6 periodic cells, with no surface, which were chosen from 8 for a low energy and a wide gap. First the learned potential PET-MAD-S 1.6 quenched them from the melt at a median rate of about 50 K/ps, with springs to keep hot anions from pairing. r²SCAN, in an earlier build of our DFT code, then aged each by keeping whichever of over 100 local disturbances lowered it, and r²SCAN+rVV10 relaxed it to zero stress. This record uses 3 of them.", "check_against_measurements": "We found no measured energy of solution or charge level to check these against. Ten ions' bonds in silica, two silicate glasses and As₂Se₃ were a mean of 3.7% from those in X-ray absorption, and mostly too long, which missed our mark of 3%. The measured ions have compensating charges nearby, which these lack, and six are in a glass of another composition.", "known_errors": "Cells scatter by a median 0.14 eV, and in 10 trials another seed's first search moved the stablest energy by a mean of 0.15 eV (each about 6% of a typical one), and at worst by 0.65 eV. In cells four times as large, 9 energies at charge +1 moved by a mean of 0.02 eV (about 1%), 16 at +2 by 0.10 eV (2%), and 10 at higher charges by 0.25 eV (5%), and at worst by 0.53 eV. About a tenth of charged sites have a potential that is centred away from the guest, and can be further off. VASP's r²SCAN, at the same structures, differed from 21 energies of solution by a mean of 0.04 eV (1.5%). A search twice as hard found a site over 0.1 eV lower for 16 of 81 charges, and ended that much higher for 3. Real films have rarer and deeper sites, and other defects, than a few small cells do, and their density may differ.", "film_alone": {"atoms_in_a_cell": {"O": 72, "Ti": 36}, "density_g_per_cm3": 3.83, "r²SCAN_permittivity_at_Γ_as_a_median_of_three_cells": {"static": 33.0, "optical": 5.44}, "gap_at_Γ_eV": {"r²SCAN": 3.01, "r²SCAN+rVV10": 3.01, "PBEsol": 2.63, "HSE06": 4.2, "DD-PBE0": 4.3}}, "definitions": "An energy of solution is that of moving one atom from its own crystal (hcp Mg, relaxed in each semilocal method on a dense mesh), or from the vacuum, to the lowest site found in a cell. Any electrons go to or from the middle of that method's gap. A real contact sets another Fermi level, and each eV higher adds the charge × 1 eV, so a negative energy needn't mean that the metal dissolves. A charge is the whole cell's, and needn't be the guest's oxidation state. Its images are corrected by Kumagai and Oba's scheme. Charges from 0 to +2 were tried. A learned potential relaxed over 100 starts in a cell, in its voids and its bonds, and at each charge r²SCAN relaxed the lowest few and some others. In cell 1 r²SCAN also started from low sites found there for Rh, Au and Ge. In cell 2 r²SCAN also started from low sites found there for Au, Fe and Pt. In cell 3 r²SCAN also started from low sites found there for Pt, Mn and Rh. The guest replaces no atom, so a slow reaction with the film could end lower. A charge has values only if r²SCAN leaves no loose electron, hole or spin in the film in at least half of the cells, though the film's own bonds may take up or give a pair of electrons. A level under 0 or over the gap lies in a band. Two of the film's atoms count as bonded up to 0.33 Å over their covalent radii's sum, unless both are Si, Ge, B or P and they share two or more N, O or C neighbours. A bond is listed as broken or made only if their distance also changes by over 0.5 Å, and a metal's contacts with metals, Si or Ge aren't listed.", "stablest_charge_at_mid-gap": {"r²SCAN": "+2", "r²SCAN+rVV10": "+2", "PBEsol": "+2", "HSE06": "+2", "DD-PBE0": "+2"}, "its_mean_energy_of_solution_eV": {"from_its_crystal": {"r²SCAN": -5.65, "r²SCAN+rVV10": -5.76, "PBEsol": -5.18}, "from_the_free_atom": {"r²SCAN": -7.36, "r²SCAN+rVV10": -7.58, "PBEsol": -6.9, "HSE06": -7.25, "DD-PBE0": -7.04}}, "methods_agree_on": {"the_sign_from_its_crystal": true, "the_sign_from_the_free_atom": true}, "by_charge": {"+2": {"mean_from_its_crystal_eV": {"r²SCAN": -5.65, "r²SCAN+rVV10": -5.76, "PBEsol": -5.18}, "mean_from_the_free_atom_eV": {"r²SCAN": -7.36, "r²SCAN+rVV10": -7.58, "PBEsol": -6.9, "HSE06": -7.25, "DD-PBE0": -7.04}, "r²SCAN_lowest_sites": {"cell 1": {"from_its_crystal_eV": -5.53, "charge_correction_in_that_eV": 0.18, "film's_bonds_changed": {"broken": {"Ti–O": 3}, "made": {"Ti–O": 3}}, "neighbours_Å": "O 2.03, O 2.04, O 2.06, O 2.07", "guest's_Bader_charge_e": 1.78, "cell's_moment_μB": 0, "atoms_within_3.6_Å_of_the_guest_xyz": "O 1.71 1.09 0.10; O 0.26 -1.20 1.63; O -0.70 1.78 0.77; O -0.78 -0.81 -1.74; O -3.04 0.40 0.45; O -1.84 2.00 -1.51; O 2.55 -0.67 -1.71; Ti 0.70 3.00 0.82; O 0.50 0.88 3.14; O -2.21 -1.25 2.25; Ti -1.74 0.57 -2.87; Ti -0.54 -0.76 3.30; Ti 2.95 0.85 1.53; Ti -2.50 2.34 0.28; O 0.54 3.29 -1.11; O -0.14 1.50 -3.22; Ti -0.71 -2.53 -2.39; Ti 1.70 -2.31 2.16"}, "cell 2": {"from_its_crystal_eV": -5.85, "charge_correction_in_that_eV": 0.23, "film's_bonds_changed": "none", "neighbours_Å": "O 2.00, O 2.06, O 2.08, O 2.18, O 2.20, O 2.64", "guest's_Bader_charge_e": 1.78, "cell's_moment_μB": 0, "atoms_within_3.6_Å_of_the_guest_xyz": "O -0.37 -0.57 -1.88; O 0.46 0.85 1.82; O 1.17 -1.71 0.08; O -1.61 -0.74 1.27; O -0.10 2.15 -0.45; O 2.01 0.49 -1.65; O 2.88 0.21 0.64; Ti -0.08 2.76 1.26; O -1.27 -2.76 -0.73; Ti -1.52 0.35 2.74; Ti 2.88 -1.15 -0.71; Ti 1.11 -0.44 -3.00; O -1.83 2.05 1.80; Ti 2.27 0.56 2.40; Ti 0.43 -3.35 0.15; O -1.94 1.44 -2.44; Ti -0.44 2.53 -2.31; Ti -1.38 -2.09 -2.45; Ti -2.38 -2.48 0.89"}, "cell 3": {"charge_correction_in_that_eV": 0.26, "film's_bonds_changed": {"broken": {"Ti–O": 5}, "made": {"Ti–O": 6}}, "neighbours_Å": "O 1.96, O 2.03, O 2.03, O 2.04, O 2.07", "guest's_Bader_charge_e": 1.77, "cell's_moment_μB": 0, "atoms_within_3.6_Å_of_the_guest_xyz": "O 1.38 0.13 1.40; O -1.42 0.25 1.43; O 0.38 -1.78 -0.90; O -1.76 -0.24 -1.01; O 0.19 1.11 -1.74; Ti -1.45 -2.30 -1.58; Ti -3.15 -0.17 0.31; Ti -1.62 0.73 -2.65; Ti 1.84 1.06 -2.45; O 3.00 0.22 -1.33; O -2.60 -2.17 0.04; Ti 1.43 -1.02 2.95; Ti -1.90 2.31 1.88; O -0.04 2.76 2.22; Ti 2.97 1.12 1.61; O -0.42 -1.50 3.22; Ti 1.43 -2.39 -2.25"}}}}, "charges_with_no_value": {"0": "In r²SCAN an electron lies in the film, away from the guest, in most or all of the cells.", "+1": "In r²SCAN an electron lies in the film, away from the guest, in most or all of the cells."}, "run_times": ["the guest's starting places, by geometry alone, 3 runs: 7 s each on 4 vCPUs (Intel Xeon).", "relaxations with a learned potential, and not DFT, 18 runs (109 atoms): 4 to 25 s each on one shared H100.", "relaxations at each charge, in r²SCAN at the searches' cutoff, in our DFT code, 3 runs (109 atoms): 648 to 1,892 s each on 8 vCPUs (AMD EPYC 9755, Intel Xeon).", "relaxations at each charge, in r²SCAN at the searches' cutoff, in our DFT code, 3 runs (109 atoms): 112 to 238 s each on 4 vCPUs (AMD EPYC 9755).", "single points in r²SCAN, then r²SCAN+rVV10, then PBEsol, with the search for lower states, in our DFT code, 6 runs (108 to 109 atoms): 77 to 202 s each on 8 vCPUs (AMD EPYC, AMD EPYC 9755).", "single points in HSE06, then DD-PBE0, with the search for lower states, in our DFT code, 3 runs (108 atoms): 14 to 15 s each on one H200.", "relaxations of the film with the guest taken out, in r²SCAN at the searches' cutoff, in our DFT code, 4 runs (108 atoms): 24 to 341 s each on 4 vCPUs (AMD EPYC, AMD EPYC 9755, Intel Xeon).", "single points in HSE06, then DD-PBE0, with the search for lower states, in our DFT code, 3 runs (109 atoms): 15 to 19 s each on one H100.", "single points in r²SCAN, with the search for lower states, in our DFT code (108 atoms): 88 s on 8 vCPUs (AMD EPYC 9755).", "the free atom in r²SCAN, in our DFT code (1 atoms): 39 s on 8 vCPUs (AMD EPYC).", "the free atom in r²SCAN+rVV10, in our DFT code (1 atoms): 51 s on 8 vCPUs (AMD EPYC).", "the free atom in PBEsol, in our DFT code (1 atoms): 7 s on 8 vCPUs (AMD EPYC).", "the free atom in HSE06, in our DFT code (1 atoms): 27 s on 8 vCPUs (AMD EPYC).", "the free atom in DD-PBE0, in our DFT code (1 atoms): 26 s on 8 vCPUs (AMD EPYC).", "the guest's own crystal, relaxed in r²SCAN, in our DFT code (2 atoms): 18 s on 8 vCPUs (AMD EPYC).", "the guest's own crystal, relaxed in r²SCAN+rVV10, in our DFT code (2 atoms): 13 s on 8 vCPUs (AMD EPYC).", "the guest's own crystal, relaxed in PBEsol, in our DFT code (2 atoms): 9 s on 8 vCPUs (AMD EPYC)."]}